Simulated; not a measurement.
{"material": "amorphous Hf₆₇Si₂₇Al₆ oxide", "nominal_atomic_percent": {"Al": 2.02, "Hf": 22.56, "O": 66.33, "Si": 9.09}, "how_its_cells_were_made": "The learned potential PET-MAD-S 1.6 cooled 6 melts of about 99 atoms (starting temperature 4100 to 4400 K) at 91 to 98 K/ps, with its pressure corrected to DFT's, to 45% of their starting temperature, and then to 300 K in a few ps. VASP, in r²SCAN+rVV10 without spin, then relaxed each glass's atoms and volume at 0 K. Springs kept the hot anions from pairing. So fast a quench leaves more disorder than a real glass has, and the composition may really crystallise or unmix.", "cells": 6, "density": {"method": "The volume that VASP's r²SCAN+rVV10 gave after the learned potential's quench.", "known_error": "It was 4% from the measured density (root mean square) in 45 oxide glasses and dense films.", "g_per_cm3": 7.18}, "thermal_conductivity": {"method": "Calculated by the harmonic theory of Allen and Feldman, in r²SCAN+rVV10 without spin, by our plane-wave PAW DFT code. That relaxed each cell's atoms again at its volume, to 0.003 eV/Å, and found its force constants by perturbation theory, at 500 eV and Γ. They were interpolated to 4×4×4 wavevectors, with the long-ranged forces of the Born charges. A mode's diffusivity sums its couplings to the others by the heat flux, and we gave that sum's delta function a Gaussian's standard deviation of 1.2 to 1.3 meV, which is four spacings of the lower half of the modes. The modes have Bose–Einstein statistics, and the structure is frozen at every temperature. Anharmonicity, the long free paths of sound waves, any electrons' heat and a film's interfaces are left out.", "known_error": "It usually reads low, and it failed its check on films. For about 55 bulk oxide glasses at room temperature, it gave a median 0.8 of the measured value, and 0.65 to 1.1 for eight in ten. About a quarter of those were measured as diffusivities, which we multiplied by our own heat capacities. For 19 oxide and nitride films the median was 0.8 too, but that range was 0.5 to 1.6, and it predicted the changes between one laboratory's films no better than assuming none. In–Zn and In–Ga–Zn oxides read 0.45 to 0.75, and no oxide of Hf or Zr could be checked. Other temperatures are nearly unchecked, and the cold values can be much lower still, as Si₃N₄'s was at 100 K.", "numerical_tests": "In tests on three to fourteen oxide cells each, other k-points, a higher cutoff or HSE06 moved the value at 300 K by under 2%. Twice the atoms moved Al₂O₃'s by 2%, and SiO₂'s by −1 ± 8%. VASP's force constants, with our own sum, agreed within 3% in two cells.", "cautions": ["Some of these results are doubtful; see the notes after them."], "at_300_k_w_per_m_k": 0.711, "its_standard_error_over_the_cells": 0.02, "by_cell_at_300_k_w_per_m_k": {"1": 0.741, "2": 0.684, "3": 0.771, "4": 0.707, "5": 0.662, "6": 0.702}, "thermal_diffusivity_at_300_k_mm2_per_s": 0.304, "by_temperature_w_per_m_k": {"100 K": 0.351, "150 K": 0.482, "200 K": 0.582, "250 K": 0.656, "300 K": 0.711, "400 K": 0.783, "500 K": 0.824, "600 K": 0.85}, "notes_on_the_results": {"cautions": ["In cells 1, 5 and 6, some interpolated modes away from Γ are imaginary, and are left out."]}}, "minimum_thermal_conductivity": {"method": "Cahill and Pohl's formula, for comparison, with the speeds of sound from Voigt's averages of VASP's r²SCAN+rVV10 elastic constants. For those a learned potential proposed how the ions follow a strain.", "known_error": "For about 75 oxides and nitrides, the value at 300 K was a median 1.0 times the measured one, and 0.7 to 1.6 for eight in ten. Such cells' Young's moduli average about a fifth under the measured ones, so the speeds are probably a tenth low.", "longitudinal_and_transverse_speeds_km_per_s": [4.89, 2.54], "at_300_k_w_per_m_k": 0.93, "at_high_temperature_w_per_m_k": 1.0}, "thermodynamics": {"method": "Our harmonic sums over the same r²SCAN+rVV10 modes of our DFT code, at constant volume.", "known_error": "They weren't checked against measurements. They leave out anharmonicity, expansion, the glass transition and the configurational entropy.", "heat_capacity_j_per_g_k": {"100 K": 0.131, "150 K": 0.197, "200 K": 0.251, "250 K": 0.293, "300 K": 0.325, "400 K": 0.37, "500 K": 0.397, "600 K": 0.414}, "vibrational_entropy_at_300_k_j_per_k_and_mole_of_atoms": 18.3, "zero_point_energy_mev_per_atom": 78.8}, "vibrations": {"method": "Our sums over the same harmonic r²SCAN+rVV10 modes and Allen–Feldman diffusivities of our DFT code, with the cells pooled. A participation ratio is 1 where all atoms share a mode's energy equally.", "known_error": "They weren't checked against measurements. In four cells of various glasses, VASP's wavenumbers agreed within about 5 cm⁻¹ (root mean square). So small a cell describes the lowest band poorly, and overstates a localised mode's participation ratio.", "columns": ["per cent of the modes", "their mean diffusivity in mm²/s", "per cent of the conductivity at 300 K", "their mean participation ratio at Γ", "per cent of the infrared intensity at Γ, by the Born charges of every cell"], "by_wavenumber_per_cm": {"0 to 100": [8.7, 0.543, 21.7, 0.2, 0.7], "100 to 200": [16.8, 0.336, 25.2, 0.29, 3.5], "200 to 300": [14.2, 0.256, 15.1, 0.37, 10.1], "300 to 400": [12.9, 0.262, 12.6, 0.35, 16.4], "400 to 500": [12.8, 0.26, 10.7, 0.32, 17.1], "500 to 600": [10.8, 0.251, 7.3, 0.29, 13.7], "600 to 700": [6.8, 0.275, 4.2, 0.24, 8.3], "700 to 800": [5.0, 0.183, 1.6, 0.16, 5.4], "800 to 900": [4.2, 0.105, 0.6, 0.09, 6.8], "900 to 1000": [4.3, 0.144, 0.6, 0.1, 8.9], "1000 to 1100": [2.7, 0.139, 0.3, 0.07, 7.0], "1100 to 1200": [0.7, 0.119, 0.1, 0.04, 1.9], "1200 to 1300": [0.1, 0.022, 0.0, 0.02, 0.3]}}, "dielectric_response": {"method": "Perturbation theory in r²SCAN+rVV10 by our DFT code, on a shifted 2×2×2 mesh, with the ions' part from the harmonic modes at Γ. One soft mode can dominate that part in a cell, so these are medians over every cell.", "known_error": "These weren't themselves checked against measurements. In 356 oxide cells both constants were a median 2% above those of a method in VASP, whose static constant erred by about 25% against measured oxides. That one was 1.6 to 1.8 times too high for five of nine films with much La or Zr, and only 0.4 to 0.6 of the four highest measured constants, those of Nb₂O₅, SrTa₂O₆, LaLuO₃ and a bismuth borate.", "electronic_dielectric_constant": 3.67, "static_dielectric_constant": 14.5, "mean_born_charges_e": {"Al": 2.99, "Hf": 4.84, "O": -2.22, "Si": 3.49}}, "run_times": ["r²SCAN+rVV10 relaxation, perturbation theory with a field and Allen–Feldman sums in our DFT code, 6 runs (98 to 101 atoms): 639 to 771 s each on 16 vCPUs (AMD EPYC, Intel Xeon)."]}